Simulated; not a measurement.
{"formula": "Ir", "space_group": "Fm-3m", "property": "dilute substitutional solute", "of": {"solute": "Mn"}, "method": {"name": "r²SCAN supercell, relaxed in a fixed cell and corrected for its strain", "program": "dft", "known_error": "In pure non-magnetic metals, plain r²SCAN missed 22 measured heats of solution by 0.13 eV on average and up to 0.5, 32 changes of volume by 0.6 Å³ and up to 3.8, with transition metals' the worst, and 18 bindings with a vacancy by 0.07 eV and up to 0.2, and all three heats at saturation were 0.3 to 0.7 eV too high."}, "notes": ["One atom of Mn took the place of one of Ir in a supercell of 48 atoms that repeats every 9.4 Å, and the atoms were relaxed in the fixed cell.", "No site between the atoms was calculated. Each relaxation kept its starting symmetry, so a lower form with less would have been missed. Zero-point motion and the entropy of vibrations are left out.", "The values leave out spin–orbit coupling."], "caution": "The crystal's structure or ground state is in some doubt; see the notes after the results.", "values": {"replaces": "Ir", "heat_of_solution_from_its_element_eV": -0.95, "heat_of_solution_at_saturation_eV": 0.2, "change_of_volume_Å3_per_solute_atom": -0.9, "solute_moment_μB": 3.5}, "structure": {"cell": {"a": 3.844}, "sites": [["Ir", "4a", 0, 0, 0]], "relaxed_in": "r²SCAN", "starting_structure": "a measured one from the Crystallography Open Database"}, "ground_state": {"method": "r²SCAN", "program": "dft", "energy_above_hull_meV_per_atom": 0, "magnetic_order": "none"}, "notes_on_the_results": {"notes": ["Its heat of solution is −0.95 eV, counted from antiferromagnetic δ-Mn (space group Im-3m, lower in r²SCAN than its usual form), so dissolving it gives off heat. At saturation the heat is 0.20 eV, with a chemical potential, counted from the element at 0 K, of −1.15 eV for Mn, in equilibrium with solid MnIr₇ from Alexandria. That heat depends on how stable solid MnIr₇ really is, for which only a predicted structure was used. The higher that is, the less dissolves.", "Relaxing moves the nearest atoms: 12 Ir by 0.01 Å inwards on average. By the cell's stress and the host's bulk modulus, each atom of Mn would shrink the crystal by 0.9 Å³, or 6% of a mean atom's volume. The Mn has a moment of 3.51 μB. A real solute's may fluctuate or be screened, which this calculation can't show, and its size and heat depend on it. The cell has a net moment of 2.60 μB, along the solute's.", "The remaining notes are on the crystal's structure and ground state.", "Learned potentials relaxed some other structures of this formula and put them higher, and DFT didn't calculate them, so one may still be lower."]}, "run_times": {"this_property": ["Choice of a supercell: 4 s on 16 vCPUs (AMD EPYC).", "r²SCAN single point, 3 runs (1 atom, 10,368 k-points): 27 to 28 s each on 4 vCPUs (AMD EPYC), summing to 82 s.", "r²SCAN single point, 2 runs (48 atoms, spin-polarised): 47 s (3×3×3 k-mesh) and 5.0 min (6×6×6 k-mesh) on 16 vCPUs (AMD EPYC).", "r²SCAN relaxation in a fixed cell, 3 runs (48 atoms, 3×3×3 k-mesh): from 28 s (4 steps) to 89 s (spin-polarised, 5 steps) on 16 vCPUs (AMD EPYC), summing to 2.5 min.", "Together these used 2.3 vCPU-hours.", "Its runs, timed or not, include those on the perfect crystal, but not any shared ones behind its elements' energies and its competing phases."]}}